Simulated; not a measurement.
{"formula": "CsK2CoO2", "space_group": "I4/mmm", "property": "relaxed structure and formation energy", "method": {"name": "r²SCAN", "program": "dft", "known_error": "On oxides and halides in our tests, it missed measured formation enthalpies by 0.07 eV per atom and volumes by 1% on average. Its competing phases and elements may have used one too. Put on one zero, their energies agreed within 0.13 meV per atom in nine of ten, but about one magnetic run in fifty ended in another state."}, "notes": ["A learned potential took the relaxation's first steps, and DFT finished it. No distortion of lower symmetry was looked for, except any that an order of spins or orbitals brings, so the crystal may be unstable against one.", "The hull is built from a list of measured and predicted phases of these elements, in the same method. Most of those were relaxed by a learned potential and then loosely by DFT, which in a few left the potential's cell as it was.", "In our tests the cohesive energies of 22 transition metals missed by 0.4 eV per atom on average, and a compound carries its elements' errors in proportion.", "Our list of phases has no other structure of this formula, so none was compared.", "Its gap is called direct or indirect in the zone of the magnetic cell, which is twice as large as the crystal's primitive cell and folds its bands.", "r²SCAN can choose the wrong magnetic order, or give one to a crystal that really has none."], "caution": "Some of these results are doubtful; see the notes after them.", "values": {"formation_energy_eV_per_atom": -1.219, "energy_above_hull_meV_per_atom": 0, "cohesive_energy_eV_per_atom": 3.35, "band_gap_eV": 1.29, "gap_is_direct": true, "least_direct_gap_eV": 1.29, "density_g_per_cm3": 3.72, "volume_Å3_per_atom": 22.47, "magnetic_order": "antiferromagnetic", "kind_of_order_is_decided_in_this_method": true, "net_moment_μB_per_formula_unit": 0.0, "dimensions_of_bonding": 3, "is_polar": false, "nearest_neighbours_Å": {"Co–O": 1.74, "K–O": 2.72, "Cs–O": 3.13}, "neighbours": {"Cs": "2 O at 3.13 Å (180° apart) [8 more O at 4.11 Å]", "K": "4 O at 2.72 Å [KO₄, with angles of 94 and 150°]", "Co": "2 O at 1.74 Å (180° apart)", "O": "1 Co at 1.74 Å, 4 K at 2.72 Å and 1 Cs at 3.13 Å [OCoK₄Cs octahedron, angles 75 to 105°]"}, "shortest_distances_of_other_pairs_Å": {"Cs–K": 3.58, "K–Co": 3.58, "Cs–Co": 3.72, "K–K": 3.72}, "lowest_mixture_of_other_formulas": [{"formula": "K3CoO2", "space_group": "Pnma", "share_of_atoms": 0.667, "formation_energy_eV_per_atom": -1.213, "structure_is_from": "the Materials Project"}, {"formula": "Cs3CoO2", "space_group": "Pnma", "share_of_atoms": 0.333, "formation_energy_eV_per_atom": -1.169, "structure_is_by_analogy": true}], "energy_above_that_mixture_meV_per_atom": -20}, "structure": {"cell": {"a": 5.261, "c": 9.741}, "sites": [["Cs", "2a", 0, 0, 0], ["K", "4d", 0, 0.5, 0.25], ["Co", "2b", 0, 0, 0.5], ["O", "4e", 0, 0, 0.3212]], "relaxed_in": "r²SCAN", "before_relaxation": {"source": "a calculated one from the Materials Project", "space_group": "I4/mmm", "cell": {"a": 5.262, "c": 9.784}, "sites": [["Cs", "2a", 0, 0, 0], ["K", "4d", 0, 0.5, 0.25], ["Co", "2b", 0, 0, 0.5], ["O", "4e", 0, 0, 0.3212]]}}, "notes_on_the_results": {"notes": ["The formation energy is relative to bcc Cs, bcc K, ferromagnetic fcc Co (lower in r²SCAN than its usual form) and O₂ molecules.", "The relaxed crystal is itself among the listed phases, one from the Materials Project, and the Materials Project or the COD lists a sample in its space group.", "In rougher runs, whose k-points may differ, another magnetic order has nearly the lowest one's energy, and a gap in r²SCAN that is about 0.3 eV narrower.", "Without a U, the gap in r²SCAN of a compound with moments on an open d shell can be several times too narrow."]}, "run_times": {"relaxation_and_ground_state": ["r²SCAN single point, 11 runs: from 5 s (6 atoms, 72 k-points, spin-polarised, light settings) to 30 s (12 atoms, 144 k-points, spin-polarised) on 4 vCPUs, summing to 1.9 min.", "r²SCAN relaxation (6 atoms, 75 k-points, spin-polarised, 5 steps): 10 s on 4 vCPUs (AMD EPYC).", "r²SCAN single point with band energies, 2 runs (12 atoms, 144 k-points, spin-polarised): 11 s (bands at 23 k-points) and 15 s (bands at 53 k-points) on 16 vCPUs (AMD EPYC).", "Together these used 15 vCPU-minutes."]}}